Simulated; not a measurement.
{"formula": "La4PdTe3", "space_group": "P2/c", "property": "plasma frequency and Fermi velocity", "method": {"name": "r²SCAN+rVV10", "program": "The DFT code and BoltzTraP2 26.3.1", "known_error": "In our tests on 28 metals, its plasma frequencies missed the measured ones by 13% in the median and were mostly too high, most of all in the magnets Fe and FeSn, at 1.7 and 2.6 times the measured."}, "notes": ["BoltzTraP2 interpolated the bands from 884 irreducible k-points. The sums over the Fermi surface are at 300 K, without spin–orbit coupling. The plasma frequency is Drude's, unscreened. All electrons are taken to have one mean free path λ, which isn't calculated. Correlations that make electrons heavier are left out."], "structure": {"cell": {"a": 7.93, "b": 9.069, "c": 7.664, "beta": 108.94}, "sites": [["La", "4g", 0.2242, 0.1158, 0.0118], ["La", "4g", 0.2421, 0.3642, 0.4913], ["Pd", "2e", 0, 0.1242, 0.25], ["Te", "2e", 0, 0.6239, 0.25], ["Te", "2f", 0.5, 0.379, 0.25], ["Te", "2f", 0.5, 0.8749, 0.25]], "relaxed_in": "r²SCAN+rVV10", "starting_structure": "a calculated one from the Alexandria database"}, "values": {"plasma_frequency_eV": 1.45, "rms_fermi_velocity_1e5_m_per_s": 2.19, "resistivity_times_mean_free_path_1e-16_ohm_m2": 55.3, "lowest_plasma_frequency_eV": 1.38, "highest_plasma_frequency_eV": 1.55, "resistivity_times_mean_free_path_along_best_axis_1e-16_ohm_m2": 51.4, "resistivity_times_mean_free_path_along_worst_axis_1e-16_ohm_m2": 57.6}, "ground_state": {"method": "r²SCAN+rVV10", "program": "dft", "energy_above_hull_meV_per_atom": 46, "magnetic_order": "none"}, "notes_on_the_results": {"notes": ["The plasma frequency is 1.55 eV at 9° from [10−1], 1.41 at 11° from [101] and 1.38 along b, with a root mean square of 1.45. On their own k-mesh, these sums have 0.55 states per eV and atom at the Fermi level.", "The resistivity times λ is 51.4 × 10⁻¹⁶ Ω m² at 12° from a, 57.2 at 12° from the normal to the ab plane and 57.6 along b, with a harmonic mean of 55.3."]}, "run_times": {"this_property": ["r²SCAN+rVV10 single point with band energies, 7 runs (16 atoms, 90 k-points): from 17 s (bands at 50 k-points) to 2.8 min (bands at 884 k-points) on 16 vCPUs, summing to 8.5 min.", "BoltzTraP2, band interpolation and Boltzmann transport, 4 runs (16 atoms, 8 bands): from 3 s (50 irreducible k-points) to 5 s (884 irreducible k-points) on 4 vCPUs (AMD EPYC), summing to 15 s.", "Together these used 2.3 vCPU-hours."]}}